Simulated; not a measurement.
{"formula": "TlAg2IrCl6", "space_group": "R-3", "property": "spin–orbit splittings at the band edges", "method": {"name": "r²SCAN with spin–orbit coupling", "program": "dft", "known_error": "In our tests on 11 semiconductors with no atom heavier than tellurium, r²SCAN's split-off energies were typically 5% under the measured ones (in Carrier and Wei, arXiv:cond-mat/0403409), while its gaps are usually too narrow, and its spin splittings have had only one test against measurement (Sakano et al., arXiv:1205.3005)."}, "notes": ["The bands, and so the gap, were made self-consistent with spin–orbit coupling, with no atom moved.", "The crystal has an inversion, which with time reversal keeps every level twofold, so no band's spins are split.", "Coordinates of k are in the reciprocal axes of the conventional cell.", "The remaining notes are on the crystal's structure and ground state.", "r²SCAN+rVV10 puts Cu's and Ag's filled d levels too high, so such a compound's gap is typically 1 to 2 eV too narrow, and can close.", "With spin–orbit coupling a gap in r²SCAN+rVV10 is usually too narrow, so it needn't be nearer the real one than the gap without."], "structure": {"cell": {"a": 6.662, "c": 19.975}, "sites": [["Tl", "3a", 0, 0, 0], ["Ag", "6c", 0, 0, 0.1608], ["Ir", "3b", 0, 0, 0.5], ["Cl", "18f", -0.0231, 0.2752, 0.5682]], "relaxed_in": "r²SCAN+rVV10", "starting_structure": "a calculated one from the Alexandria database"}, "values": {"r²SCAN_gap_without_the_coupling_eV": 2.11, "r²SCAN_gap_with_the_coupling_eV": 1.97, "valence_top_at": "zone-boundary point k = (0, 0.5, 1)", "conduction_bottom_at": "zone-boundary point k = (0.5, 0, 0.5)", "valence_spin_splitting_meV": 0, "valence_spin_splitting_coefficient_α_eV_Å": 0, "conduction_spin_splitting_meV": 0, "conduction_spin_splitting_coefficient_α_eV_Å": 0}, "ground_state": {"method": "r²SCAN+rVV10", "program": "dft", "energy_above_hull_meV_per_atom": 37, "magnetic_order": "none"}, "notes_on_the_results": {"notes": ["Without the coupling, neither edge is a threefold level that lies clear of the other bands, so no split-off energy is given."]}, "run_times": {"this_property": ["r²SCAN single point, 2 runs (10 atoms): 6 s (50 k-points) and 12 s (196 k-points) on 4 vCPUs (Intel Xeon).", "r²SCAN single point with band energies, 3 runs (10 atoms, 50 k-points): from 9 s (bands at 15 k-points) to 26 s (bands at 45 k-points) on 4 vCPUs (Intel Xeon), summing to 56 s.", "r²SCAN+SOC single point with band energies (10 atoms, 50 k-points, with a search for the band edges over many further k-points): 7 s on 16 vCPUs (AMD EPYC).", "Together these used 6.8 vCPU-minutes."]}}